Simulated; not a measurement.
{"formula": "CrSiSe3", "space_group": "R-3", "property": "Bader charges", "method": {"name": "r²SCAN+rVV10, with Bader's analysis of the density", "program": "our DFT code", "known_error": "In our tests on over 100 crystals, our DFT code's and VASP's mean charges of an element differed by 0.01 e in the median, and by about 0.3 e at most, in perchlorates, where our DFT code's match a calculation with all the electrons."}, "notes": ["A Bader charge is not an oxidation state: in a salt it's usually smaller, and in an alloy it also counts how the atoms share the space.", "Our own script averages the atoms' charges, and gives any maximum of the density on a bond between two like atoms of a non-metal or metalloid to those atoms.", "The remaining notes are on the crystal's structure and ground state.", "Without a U, the gap in r²SCAN+rVV10 of a compound with moments on an open d shell can be several times too narrow.", "r²SCAN+rVV10 can choose the wrong magnetic order, or give one to a crystal that really has none."], "values": {"mean_charges_e": {"Cr": 1.26, "Si": 1.63, "Se": -0.96}, "mean_basin_volumes_Å3": {"Cr": 11.1, "Si": 10.4, "Se": 29.5}}, "structure": {"cell": {"a": 6.215, "c": 19.743}, "sites": [["Cr", "6c", 0, 0, 0.1663], ["Si", "6c", 0, 0, 0.4434], ["Se", "18f", 0.0014, 0.3588, 0.4171]], "relaxed_in": "r²SCAN+rVV10", "starting_structure": "a calculated one, made by putting other elements into a structure from the Materials Project or the Crystallography Open Database and relaxing it with the learned potential PET-OMat"}, "ground_state": {"method": "r²SCAN+rVV10", "program": "our DFT code", "energy_above_hull_meV_per_atom": 0, "magnetic_order": "antiferromagnetic"}, "run_times": {"this_property": ["Our DFT code, r²SCAN+rVV10 single point with Bader charges (10 atoms, 196 k-points, spin-polarised): 33 s on 16 vCPUs (AMD EPYC)."]}}